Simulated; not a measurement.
{"formula": "GeTe", "space_group": "R3m", "property": "point defect", "of": {"defect": "In on Ge's site"}, "method": {"name": "DD-RSH-CAM supercell at one k-point, with the atoms relaxed from where r²SCAN+rVV10 left them after a search in PBEsol, and corrected for its size, with r²SCAN+rVV10's changes of energy in a larger supercell of 100 atoms", "program": "VASP 6.6.1, with our DFT code for the band gap and the permittivities, our DFT code for the step to the valence-band top and the gap's change on relaxing, and pydefect 0.10.1 for the correction", "known_error": "Seventeen donors' levels were 0.19 eV from measured ones on average, but the six deeper than 0.1 eV were 0.4 off and the worst 1.7; those tests had no larger supercell and no relaxation in the hybrid. This method failed a later check on impurities in Ge, which was that check's only host with a gap under 1 eV. It missed 3 of 7 measured levels, and we allowed at most a fifth. With each missed one put at a band edge, it was off by 30% of the gap on average, and a guess of mid-gap by 38%. That leaves out 23 more, which it hadn't settled or hadn't been run for. Any check of this hybrid's levels against measurement, here or in the notes, used r²SCAN's step from the supercell's highest filled level to the valence-band top. None was repeated with the hybrid's own step, which is used here. That step is calculated in our DFT code, and is taken to be the same in VASP. VASP's relaxation of the perfect crystal in the hybrid isn't borne out by our DFT code, in which it raises the energy by 0.4 meV per atom, so its effect on the band edges is unsure."}, "notes": ["Charges from +1 to −1 were calculated, in a supercell of 50 atoms whose images lie 10.8 Å apart. There, at one mean-value k-point, away from Γ, VASP relaxed 17 defect structures with PBEsol, and then, with r²SCAN+rVV10, the best at each charge that the defect held. A relaxation stops, often at its first step in the second functional, once it is predicted to gain under 4 meV more in the first or 8 meV in the second, and that gain is counted. One that runs out of steps may have up to 50 meV left. The size correction (after Kumagai and Oba) uses a static permittivity of 39 to 104 by axis.", "Only the nearest neighbours are listed, so longer bonds may be left out.", "The remaining notes are on the crystal's structure and ground state.", "A real form can lie above another if it is made at high pressure or temperature. DFT can also misrank two forms, as r²SCAN puts rutile above anatase, and hcp Co above bcc.", "Without spin–orbit coupling, a narrow gap in r²SCAN+rVV10 of a compound of Sb, Te, Hg or Tl can be too wide as well as too narrow."], "caution": "Some of these results are doubtful; see the notes after them.", "structure": {"cell": {"a": 4.172, "c": 10.81}, "sites": [["Ge", "3a", 0, 0, 0], ["Te", "3a", 0, 0, 0.4677]], "relaxed_in": "r²SCAN+rVV10", "starting_structure": "a calculated one from the Materials Project"}, "values": {"host_band_gap_eV": 0.56, "stable_charges": [0, -1], "further_charges_may_be_stable": true, "transition_levels": [{"charges": "0/-1", "above_valence_band_eV": null, "below_conduction_band_eV": null}]}, "ground_state": {"method": "r²SCAN+rVV10", "program": "our DFT code", "energy_above_hull_meV_per_atom": 24, "magnetic_order": "none"}, "notes_on_the_results": {"notes": ["VASP then relaxed the perfect cell and three of the defect's structures in DD-RSH-CAM, on the same lattice but without dispersion forces. The perfect cell's atoms moved by up to 0.01 Å, which gained 0.01 eV, and the defect's structures were given the same moves beforehand. The valence-band top is the perfect cell's highest level, moved by DD-RSH-CAM's own step from its k-point to the true top, and the gap of 0.6 eV is DD-RSH-CAM's by our DFT code. These values leave out spin–orbit coupling, which narrows the ground state's gap by 0.08 eV. The step from the perfect cell's highest filled level to the valence-band top is 0.46 eV, by two DD-RSH-CAM runs in our DFT code: the relaxed perfect supercell at its one k-point, and the crystal's own cell on a k-mesh, with its atoms given that part of the supercell's moves which keeps the crystal's symmetry. Having only one k-point shifts that level, usually downwards through the exact exchange, and counting the step from it cancels that error. DD-RSH-CAM's share of exact exchange falls from 100% at short range to 3% at long range, which is the inverse of the crystal's electronic permittivity, and is half way between at 0.4 Å.", "A carrier is widely spread in the hybrid. In so small a cell its exchange with itself and the size correction then make its level too deep, so that isn't settled. In our tests such acceptors came out 0.15 to 0.35 eV deeper than measured.", "With r²SCAN+rVV10, VASP also relaxed the states that are stable or nearly so in a larger supercell, of 100 atoms whose images lie 14.0 Å apart, and corrected them likewise. That changed their energies by −0.02 eV at +1, +0.01 eV at 0 and +0.07 eV at −1. DD-RSH-CAM wasn't run in that cell, and its energies at those charges are given the same changes.", "As the Fermi level rises through the gap, the defect's charge goes from 0 to −1. (0/−1) isn't settled, and came out 0.10 eV above the valence-band top and 0.46 eV below the conduction-band bottom. No positive state was found to be stable in the gap.", "Counting from the valence-band top, the study from r²SCAN+rVV10's energies, in HSE06's gap of 0.7 eV, has (0/−1) at 0.09 eV. That puts (0/−1) 0.63 eV below HSE06's conduction-band bottom.", "At a charge of −1, it has 6 Te at 3.07 to 3.21 Å, where Ge had 6 Te at 2.81 to 3.24 Å. At a charge of 0, with one unpaired electron, it has 6 Te at 2.99 to 3.22 Å, where Ge had 6 Te at 2.81 to 3.24 Å.", "The defect's own relaxation in DD-RSH-CAM gained 0.01 eV at 0 and 0.01 eV at −1. At a charge of 0 a carrier has a wide orbital, which in so small a cell gains up to 0.05 eV too much by exchange with itself, so it may be bound that much less.", "These further numbers aren't settled. A state at a charge of +1 isn't counted, since a carrier is held only weakly or loosely, and a distortion that wasn't calculated might trap it. If it is counted, then by DD-RSH-CAM's own states, at +1, 0 and −1, (+1/0) lies 0.04 eV above the valence-band top. The energy of so spread a hole depends on the cell. At its one k-point, the perfect crystal's highest filled level lies 0.46 eV below the valence-band top, and the hole gains up to 0.05 eV by exchange with itself.", "The functionals r²SCAN+rVV10, HSE06 and DD-RSH-CAM agree that this defect can turn negative (an acceptor level), and that it is stable at a charge of 0 and −1. A level counts here however deep it is, and needn't dope the crystal. Further charges may be stable in each. No level has a value in two of them. These results aren't independent: each hybrid starts from r²SCAN+rVV10's structures and spins and tries no other charge, and r²SCAN+rVV10 takes HSE06's band edges.", "The remaining notes are on the crystal's structure and ground state.", "The crystal lies 24 meV per atom above another structure of this formula, one from Alexandria in space group R-3m, whose strongest bonds, judged by their lengths, form layers."]}, "run_times": {"this_property": ["Our DFT code, r²SCAN DFPT permittivity and Born charges with their ground state (2 atoms, 9×9×9 k-mesh, 18×18×18 k-mesh for the density and further k-points of its own for the field's response): 2.1 min on 4 vCPUs (Intel Xeon 6975P-C).", "Our DFT code, RPA@r²SCAN dielectric matrix at one q-point with its ground state (2 atoms, 2×2×2 k-mesh, 488 empty bands, 150 eV screening cutoff): 3 s on 4 vCPUs (AMD EPYC).", "Our DFT code, DD-RSH-CAM single point (2 atoms, 7×7×7 k-mesh): 14 s on 16 vCPUs (AMD EPYC).", "Our DFT code, DD-RSH-CAM's screened stand-in single point with band energies (2 atoms, 7×7×7 k-mesh, bands at 8 k-points): 44 s on 16 vCPUs (AMD EPYC).", "Our DFT code, r²SCAN single point, 2 runs (2 atoms): 4 s (9×9×9 k-mesh) and 7 s (196 k-points) on 4 vCPUs (Intel Xeon).", "Our DFT code, r²SCAN single point with band energies, 4 runs (2 atoms): from 4 s (432 k-points, bands at 45 k-points) to 12 s (432 k-points, bands at 249 k-points) on 4 vCPUs, summing to 24 s.", "Our DFT code, HSE06 single point with band energies (2 atoms, 7×7×7 k-mesh, bands at 8 k-points): 24 s on 16 vCPUs (AMD EPYC).", "Our DFT code, r²SCAN DFPT Γ-point phonons, permittivity and Born charges with their ground state (2 atoms, 9×9×9 k-mesh, 18×18×18 k-mesh for the density and further k-points of its own for the field's response): 2.0 min on 4 vCPUs (AMD EPYC).", "pydefect, finite-size charge corrections, 21 runs: 2 to 3 s each on 4 vCPUs, summing to 43 s.", "Our DFT code, DD-RSH-CAM single point of the perfect supercell for the step to the valence-band top (50 atoms, 1 k-point): 38 s on 16 vCPUs (Intel Xeon).", "Our DFT code, DD-RSH-CAM single point with band edges, on the relaxed atoms, for the step to the valence-band top (2 atoms, 448 k-points): 31 s on 16 vCPUs (Intel Xeon).", "Our DFT code, DD-RSH-CAM single point with band edges for the step to the valence-band top (2 atoms, 448 k-points): 35 s on 16 vCPUs (Intel Xeon).", "Its runs, timed or not, include those on the perfect crystal, and the semilocal search for the defect's structures."]}}